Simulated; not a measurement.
{"step": "AlCl* + H* → Al* + HCl*", "face": "Ni(111)", "about": "Part of a network of reactions for the thermal atomic layer deposition of Ni on itself. The slab was cut from the crystal at rev-vdW-DF2's lattice (a = 3.497 Å), and is 6.1 Å thick, with its lowest 50% of atoms held. It's a magnet in rev-vdW-DF2, with up to 0.7 μB on an atom, and the learned potentials that proposed its structures take no spin. In rev-vdW-DF2's tests of this slab with Cl, CO and an adatom, a finer k-mesh than the energies' moved an energy of adsorption by up to 0.01 eV (0.8%), a wider cell (where the site was the same) by 0.007 eV (0.4%), and more held layers by 0.01 eV (0.6%), where the percentages are of those energies' mean size. r²SCAN+rVV10 makes the clean slab a stronger magnet than rev-vdW-DF2 does (0.81 μB an atom against 0.65), and can stand apart on it: counted from CH₄ and H₂, it puts a C atom 0.48 eV higher, against at most 0.13 on the pure metals without spin.", "method": "Plane-wave PAW DFT in our DFT code. rev-vdW-DF2 made the structures and vibrations, from starts that learned potentials proposed, and r²SCAN+rVV10, optB88-vdW and RPBE are single points on those structures. optB88-vdW is close kin to rev-vdW-DF2, so their agreement shows little, and RPBE has no dispersion, so it binds large fragments too weakly. A star marks what is adsorbed. Each fragment is alone in its cell on a clean face, where a film that grows is crowded and rough. Energies are electronic, with no zero-point energy unless they say so. The slab is Ni64, with its lowest 32 atoms held, in a cell of 0.85 nm² by 22.5 Å, with a dipole correction. Its k-mesh is 2×2 shifted for structures and 3×3 shifted for energies, which are extrapolated from a Gaussian smearing of 0.2 eV. Each energy had a search for lower electronic states. rev-vdW-DF2's also tested for a magnet, and the other methods have spin only where it found one. Reactants and products are each at their lowest found, and apart, from runs that aren't among those timed here.", "search": "The learned potential PET-MAD began 36 scans and 80 guesses with the bonds half made, and refined the lowest.", "known_errors": ["Against 9 binding energies of H, O and small molecules on Ru, Rh and Ir, derived from measurements, the mean absolute error was 0.33 eV (29% of the mean size) in rev-vdW-DF2, 0.49 (43%) in r²SCAN+rVV10, 0.33 (29%) in optB88-vdW and 0.29 (25%) in RPBE. In rev-vdW-DF2, all of them were too strong. RPBE's error is mostly that of NH₃ and two alkanes, which it binds too weakly or not at all. In rev-vdW-DF2, 7 differences between them of over 0.2 eV (0.61 on average) were 25% off, and 100% had the right sign. So rev-vdW-DF2 missed our pass mark (0.2 eV and 25%, with differences under 50% off and 85% right in sign). Trends between faces are barely tested. No measured case had a halogen, a precursor or a large ligand, or was on Mo or a compound.", "In all 26 whole reactions that were checked against tabulated enthalpies (of metal halides, carbonyls and RuO₄), all four methods put the way from the gaseous precursor to the film too far uphill, by a mean 1.6 to 1.9 eV a molecule (47% to 57% of the mean size). Their spread doesn't show this error, and how it's shared among the steps is unknown.", "A random 162 steps were searched again on PET-MAD alone, about three times as hard and from another seed. In rev-vdW-DF2 its top was over 0.1 eV lower (about 14% of a typical barrier) in 24, and that much higher in 11. Only 10 of the lower ones were converged saddles that lead to the products, and those were at most 0.5 eV lower.", "As a test of the program alone, VASP made r²SCAN+rVV10 single points on the same structures for 1099 steps of smaller fragments without spin. Its barriers differed from our DFT code's by a mean 0.004 eV (0.6% of their mean size), and by at most 0.03."], "outcome": "Its barrier is unknown, which doesn't show that the step is slow. The search with the potential found no path from these reactants to these products.", "reaction_energy_eV": {"rev-vdW-DF2": 2.23, "r²SCAN+rVV10": 2.43, "optB88-vdW": 2.21, "RPBE": 2.42, "range": "0.22 eV, 9% of their mean size (0.22 eV without RPBE)", "signs": "agree"}, "run_times": ["a search for a fragment's poses with the learned potential PET-MAD (66 atoms): 145 s on 16 vCPUs (AMD EPYC).", "a search for a step's saddles with the learned potential PET-MAD (67 atoms): 2,007 s on 16 vCPUs (AMD EPYC)."]}